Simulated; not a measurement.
{"film": "amorphous In–Ga–Zn oxide (In:Ga:Zn = 10:1:1)", "defect": "one added H", "series": "Added H atoms in amorphous In–Ga–Zn oxide (In:Ga:Zn = 10:1:1), from site to site", "method": "Plane-wave PAW DFT in our DFT code, at the one k-point (¼, ¼, ¼) and at the film's own fixed lattice. r²SCAN found the structures, with the middle of a smooth cutoff at 330 eV in the searches and then at 540 eV. HSE06, DD-PBE0 and HISS are single points at those structures, at 510 eV. DD-PBE0 has 1/ε∞ = 0.25 of exact exchange, by the film's calculated ε∞, and HISS is a double range-separated hybrid. An even number of electrons was relaxed without spin, and then tested for a lower magnetic state in r²SCAN, but in the hybrids only at saddles with a narrow gap. \"HSE06, relaxed\" is no single point, but has each structure converged again in HSE06. At each charge DFT relaxed starting structures about the site, and for a full shell that stayed there a learned potential proposed more. The lowest form at the site was taken, which needn't be the lowest in the cell. Where hops were searched, it then settled, step by step, into any lower minimum that it reaches with its electrons kept, either over less than 0.2 eV or, if that minimum is no hop away, by a way no higher than its lowest hop. Values are for the settled form unless they say otherwise. H was searched throughout one sphere, of radius 3.5 Å about an O, so its forms lie at different places. At +1 it's a hydroxyl. At −1 it was searched as H⁻ on metal, and separately as a hydroxyl beside two electrons that metals trap within 4.2 Å of the H, and a level takes the lower of those in each method unless it says otherwise. That second search mostly began by drawing two metals together as the O between them made way. It had no learned potential, hops or settling, so how fast its form arises is unknown, and charge 0 wasn't started from it. A hop moves an O or H by over 1.5 Å to another site, or changes what an H is bonded to. It keeps any trapped electrons at every minimum and saddle on its way, and in r²SCAN has a barrier back of at least 0.15 eV. Its barrier is r²SCAN's highest saddle over the start, with no zero-point energy or correction for images. Where it has several, those within 0.1 eV of that one were tested too, and some lower ones, as where its prefactor is large. Its rate adds the waiting time over any of them that lengthens the wait by a quarter or more in some method. An untested one may still be the slowest. A rate is along that one way, and counts no time in any minimum but the start. A hop's end may fall further. A single hop may be undone, so these aren't the activation energies of diffusion. Climbing-image nudged elastic bands (NEBs) ran towards the likeliest neighbouring minima. A saddle was sought at each hump, and any that converged was relaxed down both sides, until saddles, or NEBs with no hump, joined the two ends, or a few rounds had run. The lowest hops found are given, with each sort of end in turn. Rates are from harmonic transition-state theory with quantum modes and no thermal expansion, times Skodje and Truhlar's tunnelling factor for a parabolic barrier. A prefactor is one saddle's rate divided by exp(−barrier/kT), so it includes the zero-point energy, which the barrier leaves out. Every method's rate has r²SCAN's prefactor, in which any other mode within 15 cm⁻¹ of zero counts as 15. The modes are the whole cell's, at the lower cutoff. Structures and charges are r²SCAN's. In, Ga and Zn count as bonded to O within 2.65, 2.35 and 2.5 Å, and to H within 2.45, 2.2 and 2.25. A bond to O is broken or made if it passes that by 0.15 Å on both sides. Coordinates are in Å from the O, the vacant site, the H or the middle of two H.", "film's_making": "The film is modelled by 7 cubic, periodic and stoichiometric cells of 177 atoms, with no surface and no hydrogen of their own. A learned potential cooled each from a melt, at 30 K/ps from 1,900 to 700 K, at no pressure. Most compositions were cooled more slowly, but those like this one then tend to crystallise. 1 more of this film's cells was dropped for beginning to crystallise. r²SCAN relaxed the cells to zero pressure, though a cube keeps a shear stress of about 1 GPa, and aged them: it put a vacancy (neutral, and +2) or a proton at each O, or a hydride beside each metal atom, relaxed, undid that and relaxed again, and kept any form that was over 0.04 eV lower with no O–O or metal–metal bond. A wider search can still find lower ones. A sputtered or ALD film isn't made so, and its structure may differ.", "known_errors": "At 34 sites r²SCAN's search was repeated with twice the effort and another seed. Of their 50 lowest barriers, 37 stayed within 0.05 eV. The rest moved by a median of 24%, and three several-fold, mostly as the defect began in another form. At the full cutoff and with opposite finite differences, 12 hops' r²SCAN prefactors moved by 0.08 of a decade (root mean square; 20%), but the harmonic approximation itself wasn't tested. Converged again in cells eight times as large, in r²SCAN at the lower cutoff, 61 barriers moved by 0.10 eV (root mean square; 12% of their mean), and most where the defect rearranges the film widely. Nine more had saddles whose filled level lay over r²SCAN's conduction edge or within 0.3 eV of it, and at least four of those ionised. Even with their electrons kept at the defect, the nine fell by 25% on average (17% in HSE06 at those structures), and two by over 75%. At the same structures, 31 r²SCAN barriers differed in VASP by 0.05 eV (root mean square; 6%). Against the RPA at the same structures, 36 barriers of defects with H were on average 12% lower in r²SCAN, and 7 to 8% in HSE06 and DD-PBE0, while HISS's scattered by 12%. For 24 of bare vacancies, the root mean square difference was 5% in HSE06 and DD-PBE0, 10% in r²SCAN and 14% in HISS. ", "lab_check": "We found no measurement of single hops in a film, or of H⁻'s, so only H⁺'s long-range diffusion was tested. For H⁺ in crystalline In₂O₃, HSE06's diffusivity at 450 °C was 6 times the measured one, within our bar of 30 times, but its activation energy was 44% (0.21 eV) too high, which misses our bar of 25%. In amorphous InGaZnO₄, HSE06's diffusivity (a geometric mean of eight cells) was off from four measured ones by a factor of 12 (from the logarithms' root mean square), within the bar of 30, being about 12 times too low at 100 °C and 19 times too high at 400. Its activation energy was 54% (0.44 eV) over the slope through those four, which misses the bar of 25%, and the other methods' were 46 to 68% over. The search was widened after the first comparison, in which HSE06 had a factor of 14 and 61%. The four are from one study, by way of a later paper's figure, of films rich in H whose ratio we took to be 1:1:1, and don't lie on one line: deuterium's slope up to 200 °C is 0.89 eV, and H's from 300 °C is 1.29. In crystalline ZnO, where we set no bar as measured slopes disagree, HSE06's diffusivity at 300 °C was about 85 times two measured ones, which traps may lower. Models of films' anneals and transistors' drift that were built on like calculations have missed their tests against measurements.", "cell": {"atoms": "In60 Ga6 Zn6 O105", "side_Å": 13.31, "film's_density_g/cm³": 6.57}, "site": "cell 2, site 141, an O that was chosen at random, apart from its cell's others", "charges": [{"charge": "+1", "start": {"hydrogen_is": "a hydroxyl", "hydrogen": [{"nearest_O_Å": 0.982, "next_O_Å": 1.83, "between_those_O_Å": 2.77, "nearest_O's_metals": "In at 2.18 Å (5 O), In at 2.19 Å (5 O)", "Bader_charge_e": 0.6}]}, "search": "17 relaxations at neighbouring places, 42 NEBs and 49 saddles", "hops": [{"hop": "the proton moves to another O", "saddles_on_the_way": 3, "at_the_highest": "H turns on its O", "H_moves_Å": [3.84], "film's_change": {"furthest_move": "O by 0.60 Å", "move_over_0.5_Å": "1 O", "bonds_made": "1 In–O"}, "saddle": {"its_unstable_mode_moves_most": "H", "hydrogen": [{"nearest_O_Å": 0.971, "next_O_Å": 2.13, "between_those_O_Å": 2.98, "nearest_O's_metals": "In at 2.19 Å (5 O), In at 2.20 Å (5 O), In at 2.43 Å (5 O)", "Bader_charge_e": 0.58}], "atoms_within_3.5_Å_of_the_moving_H_xyz": "H 0.00 0.00 0.00; O 0.94 -0.14 0.20; O -1.77 1.01 0.62; O -0.33 1.04 -2.12; In 0.52 -0.18 2.35; In -2.06 0.12 -1.31; In 1.72 0.55 -1.74; O -1.42 -1.85 -1.14; O -1.08 -1.56 2.22; In 2.49 -1.99 0.46; O 1.50 1.76 2.44; O 3.20 -0.80 -1.08; In -2.59 0.05 2.33", "imaginary_wavenumber_cm⁻¹": 319}, "end": {"hydrogen_is": "a hydroxyl", "hydrogen": [{"nearest_O_Å": 1.0, "next_O_Å": 1.66, "between_those_O_Å": 2.64, "nearest_O's_metals": "In at 2.17 Å (6 O), In at 2.21 Å (5 O), In at 2.28 Å (5 O)", "Bader_charge_e": 0.62}]}, "end_over_the_start_eV": {"r²SCAN": 0.61, "HSE06": 0.59, "DD-PBE0": 0.59, "HISS": 0.61, "HSE06, relaxed": 0.6}, "barrier_eV": {"r²SCAN": 1.07, "HSE06": 1.11, "DD-PBE0": 1.11, "HISS": 1.19, "HSE06, relaxed": 1.1}, "barrier's_range_across_methods": {"eV": 0.12, "percent_of_their_mean": 11}, "repeats": [{"method": "Exact exchange with RPA correlation in our DFT code, on r²SCAN's orbitals, with a screening cutoff of 200 eV and at the same k-point and structures. The program warns of so coarse a mesh, but in one InGaZnO₄ cell a 2×2×2 one moved a level and two barriers by under 0.01 eV (about 1% of a barrier).", "barrier_eV": 1.09}], "zero-point_change_eV": -0.02, "rates": {"100 °C": {"prefactor_THz": 10.0, "log10_of_the_rate_per_second": {"r²SCAN": -1.5, "HSE06": -1.9, "DD-PBE0": -2.0, "HISS": -3.1, "HSE06, relaxed": -1.9}, "range_in_decades": 1.6, "H's_rate_over_D's": 1.4}, "250 °C": {"prefactor_THz": 9.4, "log10_of_the_rate_per_second": {"r²SCAN": 2.7, "HSE06": 2.3, "DD-PBE0": 2.3, "HISS": 1.5, "HSE06, relaxed": 2.4}, "range_in_decades": 1.1, "H's_rate_over_D's": 1.3}, "400 °C": {"prefactor_THz": 9.2, "log10_of_the_rate_per_second": {"r²SCAN": 4.9, "HSE06": 4.7, "DD-PBE0": 4.7, "HISS": 4.1, "HSE06, relaxed": 4.7}, "range_in_decades": 0.9, "H's_rate_over_D's": 1.3}}}, {"hop": "the proton moves to another O", "saddles_on_the_way": 3, "at_the_highest": "a rearrangement on the way", "H_moves_Å": [2.36], "film's_change": {"furthest_move": "O by 1.16 Å", "move_over_0.5_Å": "4 O, 2 In and 1 Zn", "bonds_broken": "2 In–O", "bonds_made": "3 In–O and 1 Zn–O"}, "saddle": {"its_unstable_mode_moves_most": "O", "hydrogen": [{"nearest_O_Å": 0.996, "next_O_Å": 1.84, "between_those_O_Å": 2.7, "nearest_O's_metals": "In at 2.24 Å (6 O), In at 2.27 Å (7 O), In at 2.37 Å (6 O)", "Bader_charge_e": 0.55}], "moving_O's_metals": "In at 2.05 Å (5 O), In at 2.07 Å (6 O)", "atoms_within_3.5_Å_of_the_moving_O_xyz": "O 0.00 0.00 0.00; H -1.52 -0.07 -1.04; In -0.62 1.36 1.40; In 0.39 -0.38 -2.00; O -1.83 -0.10 -1.98; O 0.72 1.67 -2.23; O -1.09 -2.54 0.89; O -2.70 0.90 0.89; O 1.19 2.49 1.17; In 2.20 2.18 -0.79; In -2.99 -1.12 0.65; O 1.97 -2.62 0.19; O 0.23 -2.50 -2.29; O -0.37 0.52 3.35; In 3.14 -1.05 1.11", "imaginary_wavenumber_cm⁻¹": 86}, "end": {"hydrogen_is": "a hydroxyl", "hydrogen": [{"nearest_O_Å": 0.971, "next_O_Å": 2.06, "between_those_O_Å": 2.95, "nearest_O's_metals": "In at 2.17 Å (6 O), In at 2.35 Å (7 O), In at 2.51 Å (6 O)", "Bader_charge_e": 0.53}]}, "end_over_the_start_eV": {"r²SCAN": 1.39, "HSE06": 1.51, "DD-PBE0": 1.52, "HISS": 1.7, "HSE06, relaxed": 1.5}, "barrier_eV": {"r²SCAN": 1.67, "HSE06": 1.76, "DD-PBE0": 1.77, "HISS": 1.91, "HSE06, relaxed": 1.77}, "barrier's_range_across_methods": {"eV": 0.24, "percent_of_their_mean": 14}, "zero-point_change_eV": -0.04, "rates": {"100 °C": {"prefactor_THz": 49.0, "log10_of_the_rate_per_second": {"r²SCAN": -8.9, "HSE06": -10.1, "DD-PBE0": -10.2, "HISS": -12.1, "HSE06, relaxed": -10.2}, "range_in_decades": 3.3, "H's_rate_over_D's": 1.1}, "250 °C": {"prefactor_THz": 41.0, "log10_of_the_rate_per_second": {"r²SCAN": -2.5, "HSE06": -3.4, "DD-PBE0": -3.4, "HISS": -4.8, "HSE06, relaxed": -3.4}, "range_in_decades": 2.3, "H's_rate_over_D's": 1.1}, "400 °C": {"prefactor_THz": 37.0, "log10_of_the_rate_per_second": {"r²SCAN": 1.1, "HSE06": 0.4, "DD-PBE0": 0.3, "HISS": -0.7, "HSE06, relaxed": 0.3}, "range_in_decades": 1.8, "H's_rate_over_D's": 1.0}}}, {"hop": "the proton moves to another O", "saddles_on_the_way": 3, "H_moves_Å": [3.35], "film's_change": {"furthest_move": "O by 1.11 Å", "move_over_0.5_Å": "4 O and 1 In", "bonds_broken": "2 In–O and 1 Ga–O", "bonds_made": "4 In–O"}, "saddle": {"its_unstable_mode_moves_most": "H", "hydrogen": [{"nearest_O_Å": 1.111, "next_O_Å": 1.33, "between_those_O_Å": 2.34, "nearest_O's_metals": "In at 2.10 Å (6 O), Ga at 2.11 Å (5 O), In at 2.19 Å (6 O), In at 2.47 Å (7 O)", "Bader_charge_e": 0.59}], "atoms_within_3.5_Å_of_the_moving_H_xyz": "H 0.00 0.00 0.00; O 0.19 0.26 -1.06; O 0.30 -0.80 1.02; In -0.06 -1.91 -0.85; In 2.00 0.69 0.56; O -1.99 1.57 0.09; In -0.68 2.12 -1.46; In -0.74 0.05 2.68; O 1.01 2.60 0.08; O -2.12 -1.75 -0.56; O 1.03 1.21 2.56; Ga 1.37 0.17 -2.81; O 2.82 0.55 -1.58; O 0.32 -1.40 -3.05; In -3.39 0.06 0.03; O 2.19 -2.32 -1.40; O -2.73 -0.49 2.13", "imaginary_wavenumber_cm⁻¹": 526}, "end": {"hydrogen_is": "a hydroxyl", "hydrogen": [{"nearest_O_Å": 0.981, "next_O_Å": 1.77, "between_those_O_Å": 2.58, "nearest_O's_metals": "In at 2.16 Å (6 O), In at 2.23 Å (7 O), In at 2.25 Å (6 O)", "Bader_charge_e": 0.59}]}, "end_over_the_start_eV": {"r²SCAN": 1.36, "HSE06": 1.57, "DD-PBE0": 1.57, "HISS": 1.8, "HSE06, relaxed": 1.56}, "barrier_eV": {"r²SCAN": 1.75, "HSE06": 1.86, "DD-PBE0": 1.87, "HISS": 2.05, "HSE06, relaxed": 1.86}, "barrier's_range_across_methods": {"eV": 0.3, "percent_of_their_mean": 16}, "zero-point_change_eV": -0.14, "rates": {"100 °C": {"prefactor_THz": 1900.0, "log10_of_the_rate_per_second": {"r²SCAN": -8.3, "HSE06": -9.8, "DD-PBE0": -9.9, "HISS": -12.4, "HSE06, relaxed": -9.9}, "range_in_decades": 4.1, "H's_rate_over_D's": 2.9}, "250 °C": {"prefactor_THz": 690.0, "log10_of_the_rate_per_second": {"r²SCAN": -2.0, "HSE06": -3.1, "DD-PBE0": -3.1, "HISS": -4.9, "HSE06, relaxed": -3.1}, "range_in_decades": 2.9, "H's_rate_over_D's": 2.2}, "400 °C": {"prefactor_THz": 410.0, "log10_of_the_rate_per_second": {"r²SCAN": 1.5, "HSE06": 0.7, "DD-PBE0": 0.6, "HISS": -0.7, "HSE06, relaxed": 0.7}, "range_in_decades": 2.3, "H's_rate_over_D's": 1.9}}}], "notes": ["The search also has a saddle that r²SCAN converged from a structure to which HSE06 had carried a higher one."]}, {"charge": "−1", "start": {"hydrogen_is": "H on metal", "hydrogen": [{"nearest_O_Å": 2.596, "its_metals": "In at 1.80 Å (5 O), In at 1.83 Å (5 O)", "Bader_charge_e": -0.44}]}, "search": "22 relaxations at neighbouring places, 12 NEBs and 14 saddles", "ionising": "It can give electrons to the conduction band, as it becomes a hydroxyl. In r²SCAN the lowest such way found has its top 0.74 eV over the start. That is only an upper bound, and has no rate, since the band lies well over its true edge at this k-point. That way is lower than any hop that was found at this charge, so in r²SCAN it would probably ionise first.", "hops": [{"hop": "H moves among the metals", "saddles_on_the_way": 1, "H_moves_Å": [2.56], "film's_change": {"furthest_move": "O by 1.44 Å", "move_over_0.5_Å": "4 O, 1 In and 1 Zn", "bonds_broken": "2 In–O and 1 Zn–O", "bonds_made": "2 In–O and 1 Zn–O"}, "saddle": {"its_unstable_mode_moves_most": "H", "hydrogen": [{"nearest_O_Å": 2.236, "its_metals": "In at 2.13 Å (5 O), In at 2.27 Å (5 O), In at 2.31 Å (6 O)", "Bader_charge_e": -0.43}], "atoms_within_3.5_Å_of_the_moving_H_xyz": "H 0.00 0.00 0.00; In 1.98 0.58 -0.52; O -1.48 1.67 0.16; In -1.73 0.01 1.48; In -0.71 1.23 -1.83; O 0.18 -0.71 -2.20; O 1.71 1.01 1.61; O 2.09 -1.50 0.04; O -0.30 -1.40 2.20; In 0.38 2.64 1.14; In 0.67 -2.60 -1.17; O 1.13 2.60 -0.90; In 1.76 -1.05 2.20; O -2.59 0.19 -2.08; O -0.83 1.79 2.80; O -2.90 -1.70 0.69; In -2.65 -1.82 -1.33", "imaginary_wavenumber_cm⁻¹": 294}, "end": {"hydrogen_is": "H on metal", "hydrogen": [{"nearest_O_Å": 2.246, "its_metals": "In at 1.80 Å (5 O), In at 1.87 Å (5 O)", "Bader_charge_e": -0.4}]}, "end_over_the_start_eV": {"r²SCAN": 1.58, "HSE06": 1.76, "DD-PBE0": 1.76, "HISS": 2.13, "HSE06, relaxed": 1.74}, "barrier_eV": {"r²SCAN": 1.83, "HSE06": 2.03, "DD-PBE0": 2.04, "HISS": 2.48, "HSE06, relaxed": 2.01}, "barrier's_range_across_methods": {"eV": 0.65, "percent_of_their_mean": 31}, "repeats": [{"method": "Exact exchange with RPA correlation in our DFT code, on r²SCAN's orbitals, with a screening cutoff of 200 eV and at the same k-point and structures. The program warns of so coarse a mesh, but in one InGaZnO₄ cell a 2×2×2 one moved a level and two barriers by under 0.01 eV (about 1% of a barrier).", "barrier_eV": 2.05}], "zero-point_change_eV": -0.14, "rates": {"100 °C": {"prefactor_THz": 3000.0, "log10_of_the_rate_per_second": {"HSE06": -12.0, "DD-PBE0": -12.1, "HISS": -18.0, "HSE06, relaxed": -11.7}, "range_in_decades": 6.3, "H's_rate_over_D's": 1.8}, "250 °C": {"prefactor_THz": 1400.0, "log10_of_the_rate_per_second": {"HSE06": -4.4, "DD-PBE0": -4.5, "HISS": -8.7, "HSE06, relaxed": -4.2}, "range_in_decades": 4.5, "H's_rate_over_D's": 1.6}, "400 °C": {"prefactor_THz": 1000.0, "log10_of_the_rate_per_second": {"HSE06": -0.2, "DD-PBE0": -0.3, "HISS": -3.6, "HSE06, relaxed": -0.1}, "range_in_decades": 3.5, "H's_rate_over_D's": 1.4}}, "notes": ["At the saddle, in r²SCAN, the highest filled level lies over the conduction edge or within 0.3 eV of it, so in a larger cell the band may take its electrons.", "Its prefactor is unusually large, as the modes are much softer at the saddle. The harmonic rate may be too high."]}]}], "note_on_the_runs": "A run of rough relaxations has up to four, with the time of all and the steps of the longest.", "run_times": ["rough r²SCAN relaxations of a search, in our DFT code, 11 runs (178 atoms): 75 to 645 s each on 8 vCPUs (AMD EPYC).", "rough r²SCAN bands, with their saddles and descents, in our DFT code, 54 runs (178 atoms): 159 to 2,625 s each on 8 vCPUs (AMD EPYC).", "r²SCAN saddle search and single point, in our DFT code, 6 runs (178 atoms): 271 to 474 s each on 8 vCPUs (AMD EPYC, Intel Xeon).", "HSE06 saddle search and single point, in our DFT code, 4 runs (178 atoms): 36 to 55 s each on one H200.", "a rough r²SCAN saddle and its descents, in our DFT code (178 atoms): 729 s on 4 vCPUs (AMD EPYC).", "single points in HSE06, DD-PBE0, HISS, with the search for lower states, in our DFT code (178 atoms): 100 s on one H100.", "HSE06 saddle search and single point, in our DFT code (178 atoms): 40 s on one H100.", "r²SCAN relaxation and single point, in our DFT code, 4 runs (178 atoms): 296 to 472 s each on 8 vCPUs (AMD EPYC, Intel Xeon).", "single points in HSE06, DD-PBE0, HISS, with the search for lower states, in our DFT code, 7 runs (178 atoms): 39 to 100 s each on one H200.", "HSE06 relaxation and single point, in our DFT code, 4 runs (178 atoms): 21 to 24 s each on one H200.", "the whole cell's rough r²SCAN force constants, by finite differences, in our DFT code, 5 runs (178 atoms): 203 to 244 s each on one H200.", "the whole cell's rough r²SCAN force constants, by finite differences, in our DFT code, 2 runs (178 atoms): 234 to 237 s each on one H100.", "single point with r²SCAN, then the RPA, in our DFT code, 3 runs (178 atoms): 105 to 114 s each on one H200.", "single point with r²SCAN, then the RPA, in our DFT code (178 atoms): 348 s on one H100.", "single points in r²SCAN, HSE06, DD-PBE0, HISS, with the search for lower states, in our DFT code, 2 runs (178 atoms): 56 to 68 s each on one H100."]}